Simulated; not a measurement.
{"formula": "Ni14GaAl", "space_group": "P4/mmm", "property": "Bader charges", "method": {"name": "r²SCAN, with Bader's analysis of the density", "program": "our DFT code", "known_error": "In our tests on over 100 crystals, our DFT code's and VASP's mean charges of an element differed by 0.01 e in the median, and by about 0.3 e at most, in perchlorates, where our DFT code's match a calculation with all the electrons."}, "notes": ["Sites are numbered by element in the order of the structure's list, and are given only where an element's atoms differ by 0.05 e or more.", "A Bader charge is not an oxidation state: in a salt it's usually smaller, and in an alloy it also counts how the atoms share the space.", "Our own script averages the atoms' charges, and gives any maximum of the density on a bond between two like atoms of a non-metal or metalloid to those atoms.", "Electrons between the atoms, as in an electride, count as an atom's unless the density has a maximum there.", "The remaining notes are on the crystal's structure and ground state.", "r²SCAN can give a metal moments that are too large, or that the real one lacks, and can choose the wrong order."], "values": {"mean_charges_e": {"Ni": -0.18, "Ga": 0.45, "Al": 2.03}, "charges_of_unlike_sites_e": {"Ni1": 0.03, "Ni2": 0.05, "Ni3": -0.42, "Ni4": -0.02, "Ni5": -0.21}, "mean_basin_volumes_Å3": {"Ni": 11.2, "Ga": 10.9, "Al": 5.0}}, "structure": {"cell": {"a": 4.963, "c": 7.013}, "sites": [["Ni", "1a", 0, 0, 0], ["Ni", "1c", 0.5, 0.5, 0], ["Ni", "2e", 0, 0.5, 0.5], ["Ni", "2f", 0, 0.5, 0], ["Ni", "8r", 0.2504, 0.2504, 0.2446], ["Ga", "1b", 0, 0, 0.5], ["Al", "1d", 0.5, 0.5, 0.5]], "relaxed_in": "r²SCAN", "starting_structure": "a calculated one from the Alexandria database"}, "ground_state": {"method": "r²SCAN", "program": "our DFT code", "energy_above_hull_meV_per_atom": 23, "magnetic_order": "ferromagnetic"}, "run_times": {"this_property": ["Our DFT code, r²SCAN single point with Bader charges (16 atoms, 1,210 k-points, spin-polarised): 2.7 min on 16 vCPUs (Intel Xeon)."]}}